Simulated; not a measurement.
{"formula": "Ni2InSe2S", "space_group": "Cc", "property": "orbital make-up of the electronic states", "method": {"name": "r²SCAN, with Löwdin's projections of the states", "program": "our DFT code", "known_error": "In our tests on 61 crystals, our DFT code and VASP agreed within 0.05 eV on a centre and 1 point on a share nine times in ten, but another choice of orbitals often changes a share by 10 to 60% of itself, and typically moves a centre by 0.1 eV, or by 0.3 for an early metal's d and 0.7 for a metal's p."}, "notes": ["Our DFT code projects the states on free atoms' orbitals, made orthogonal by Löwdin's method, and our own script averages over energy, so counts and shares are approximate.", "A shell's centre is the mean energy of the middle 80% of its filled states, over all its element's atoms, and its marks are the means around their 10% and 90% points. Its count includes its share of the bonds, so a formally empty shell has one too.", "Energies are from the Fermi level, and states are counted down to −12 eV, or −17 for In 5s, In 5p, Se 4p and S 3p. A shell may have gaps between its marks, so its centre is a mean and needn't be a level. Weight in a distant band can pull a mark far out, and the centre too.", "Densities of states are of both spins, and are converged to about 5%, except beside narrow peaks and in dips. Those at the Fermi level are averaged over about 0.1 eV, so beside a steep edge they take in its tail.", "The rest of the states lies in shells that aren't named, such as most elements' outer s, or in no orbital, as between the atoms. Most metals' empty p shells aren't projected on, so their neighbours' counts and shares take in part of that weight.", "These states are calculated without spin–orbit coupling, which would split In 5p and Se 4p.", "The remaining notes are on the crystal's structure and ground state.", "r²SCAN can give a metal moments that are too large, or that the real one lacks, and can choose the wrong order."], "caution": "The crystal's structure or ground state is in some doubt; see the notes after the results.", "structure": {"cell": {"a": 6.732, "b": 11.599, "c": 6.806, "beta": 106.45}, "sites": [["Ni", "4a", 0, 0.1016, 0], ["Ni", "4a", 0.0559, 0.2457, 0.49], ["In", "4a", 0.0318, 0.4092, 0.0096], ["Se", "4a", 0.3759, 0.1017, 0.1089], ["Se", "4a", 0.432, 0.421, 0.1385], ["S", "4a", 0.3874, 0.2575, 0.6588]], "relaxed_in": "r²SCAN", "starting_structure": "a calculated one from the Open Quantum Materials Database"}, "values": {"filled_shells": {"Ni 3d": {"electrons_per_atom": 8.6, "centre_eV": -2.49, "lower_mark_eV": -4.6, "upper_mark_eV": -1.0}, "In 5s": {"electrons_per_atom": 1.1, "centre_eV": -6.93, "lower_mark_eV": -13.2, "upper_mark_eV": -2.7}, "In 5p": {"electrons_per_atom": 1.6, "centre_eV": null, "lower_mark_eV": null, "upper_mark_eV": -1.8}, "Se 4p": {"electrons_per_atom": 4.6, "centre_eV": -4.06, "lower_mark_eV": -6.3, "upper_mark_eV": -1.6}, "S 3p": {"electrons_per_atom": 4.8, "centre_eV": -4.69, "lower_mark_eV": -6.5, "upper_mark_eV": -1.4}}, "states_at_the_fermi_level_per_eV_per_atom": 0.14, "mean_states_per_eV_per_atom_in_ranges_from_the_fermi_level": {"−1.5 to 0 eV": 0.56, "−0.3 to 0 eV": 0.14, "0 to 0.3 eV": 0.63, "0 to 1.5 eV": 0.36}, "shares_at_the_fermi_level_percent": {"Ni 3d": 71, "Se 4p": 13, "S 3p": 5, "In 5p": 3, "In 5s": 1, "the rest": 7}, "states_at_the_fermi_level_per_eV_per_atom_of_its_element": {"Ni 3d": 0.3, "In 5s": 0.011, "In 5p": 0.022, "Se 4p": 0.056, "S 3p": 0.039}}, "ground_state": {"method": "r²SCAN", "program": "our DFT code", "energy_above_hull_meV_per_atom": 81, "magnetic_order": "antiferromagnetic"}, "notes_on_the_results": {"notes": ["Part of In 5p lies far down, among the s bands, which pull its lower mark down to −14.2 eV, and can pull its centre too, which comes out at −6.48 eV, so neither is given as a value.", "Within 1.5 eV of the Fermi level the density of states, per eV and atom and averaged over about 0.1 eV, is highest (0.97) at the lower end of that range. Within 1.5 eV of the Fermi level it is lowest (0.012) at +1.10 eV.", "The remaining notes are on the crystal's structure and ground state.", "In its magnetic order, a distortion strains the crystal by up to 0.2% and shifts atoms by up to 0.03 Å, which is averaged out in the structure that is given.", "The ground state's bands, in r²SCAN, touch or overlap only slightly, and that functional can close a real gap."]}, "run_times": {"this_property": ["Our DFT code, r²SCAN single point with density of states (24 atoms, 120 k-points, 693-point k-mesh for the density of states, spin-polarised): 22 min on 16 vCPUs (AMD EPYC)."]}}